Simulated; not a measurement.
{"formula": "Ca2Bi2O2S3", "space_group": "C2/m", "property": "Seebeck coefficient against doping and temperature", "of": {"carriers": "electrons"}, "method": {"name": "Boltzmann equation at a constant relaxation time, on r²SCAN's bands with spin–orbit coupling", "program": "The DFT code and BoltzTraP2 26.3.1", "known_error": "In our only tests with gaps over 1 eV in r²SCAN, on three oxides and TiCoSb, whose gaps reach 2.2 eV, it fell short of all 14 measured coefficients, typically by a third."}, "notes": ["BoltzTraP2 interpolated the bands from 429 k-points that symmetry leaves distinct, and misses further points near the edges by about 1 meV.", "Each mass is that of one parabolic band with as many electrons and the same conductivity or Seebeck coefficient.", "While one sign of carrier conducts, the coefficient depends on how the relaxation time changes with energy, and not on its length. The second set of values has scattering in proportion to the density of states, which in doped crystals missed measurements by more, nearly always falling short, and sometimes had the wrong sign.", "The highest power factor is sought among the dopings of 10¹⁷ to 10²¹ per cm³ that give the coefficient the carriers' own sign, and leave the Fermi level within 0.5 eV of the gap.", "Doping only moves the Fermi level in the static crystal's bands, which is crude at 10²¹ per cm³. Phonon drag and polarons are left out, and whether the crystal can be so doped or so heated isn't calculated.", "The remaining notes are on the crystal's structure and ground state.", "Without spin–orbit coupling, the gap in r²SCAN of a compound of Pb, Bi or Po can be far wider than the real one, as it is in PbTe and Bi₂Te₃.", "With spin–orbit coupling a gap in r²SCAN is usually too narrow, so it needn't be nearer the real one than the gap without."], "caution": "Some of these results are doubtful; see the notes after them.", "values": {"net_doping_per_cm3": [1e+18, 1e+19, 1e+20, 1e+21], "seebeck_coefficient_microvolt_per_K": {"300 K": [-621, -423, -225, -41], "600 K": [-673, -475, -276, -78], "900 K": [-703, -505, -306, -110]}, "seebeck_coefficient_with_scattering_by_density_of_states_microvolt_per_K": {"300 K": [-606, -409, -219, -66], "600 K": [-682, -484, -287, -90], "900 K": [-707, -510, -312, -103]}, "seebeck_coefficient_by_axis_microvolt_per_K": {"best conducting": {"300 K": [-624, -426, -228, -43], "600 K": [-676, -478, -279, -79], "900 K": [-705, -507, -308, -111]}, "second": {"300 K": [-581, -382, -182, 43], "600 K": [-615, -416, -215, 5], "900 K": [-636, -442, -242, -44]}, "third": {"300 K": [-584, -386, -186, 40], "600 K": [-624, -425, -225, -50], "900 K": [-656, -476, -279, -138]}}, "conductivity_over_relaxation_time_1e18_per_ohm_m_s": {"300 K": [0.035, 0.35, 3.4, 28], "600 K": [0.031, 0.31, 3.1, 26], "900 K": [0.028, 0.28, 2.7, 24]}, "conductivity_over_relaxation_time_by_axis_1e18_per_ohm_m_s": {"best conducting": {"300 K": [0.097, 0.97, 9.5, 82], "600 K": [0.088, 0.88, 8.7, 77], "900 K": [0.08, 0.8, 7.9, 69]}, "second": {"300 K": [0.0071, 0.071, 0.64, 1.7], "600 K": [0.0043, 0.042, 0.39, 1.5], "900 K": [0.0029, 0.028, 0.27, 1.3]}, "third": {"300 K": [0.0012, 0.012, 0.11, 0.31], "600 K": [0.00074, 0.0073, 0.069, 0.3], "900 K": [0.00055, 0.0054, 0.052, 0.34]}}, "undoped_seebeck_coefficient_microvolt_per_K": {"900 K": -32}, "undoped_seebeck_coefficient_with_scattering_by_density_of_states_microvolt_per_K": {"900 K": 354}, "undoped_seebeck_coefficient_by_axis_microvolt_per_K": {"best conducting": {"900 K": -412}, "second": {"900 K": 860}, "third": {"900 K": 837}}, "undoped_conductivity_over_relaxation_time_1e18_per_ohm_m_s": {"900 K": 0.00092}, "undoped_conductivity_over_relaxation_time_by_axis_1e18_per_ohm_m_s": {"best conducting": {"900 K": 0.0019}, "second": {"900 K": 0.00059}, "third": {"900 K": 0.00024}}, "undoped_carriers_of_each_sign_per_cm3": {"900 K": 1.7e+16}, "fermi_level_above_the_conduction_band_bottom_eV": {"300 K": [-0.13, -0.07, 0.0, 0.13], "600 K": [-0.3, -0.18, -0.06, 0.13], "900 K": [-0.49, -0.31, -0.13, 0.11]}, "conductivity_mass_in_electron_masses": {"300 K": [0.81, 0.81, 0.82, 1.0], "600 K": [0.91, 0.91, 0.92, 1.1], "900 K": [1.0, 1.0, 1.0, 1.2]}, "seebeck_mass_in_electron_masses": {"300 K": [2.7, 2.7, 2.6, 1.4], "600 K": [2.0, 2.0, 1.9, 1.3], "900 K": [1.7, 1.7, 1.7, 1.3]}, "highest_power_factor_over_relaxation_time_1e10_W_per_m_K2_s": {"300 K": 19, "600 K": 29, "900 K": 36}, "doping_at_that_power_factor_per_cm3": {"300 K": 2e+20, "600 K": 3e+20, "900 K": 4e+20}, "seebeck_coefficient_at_that_power_factor_microvolt_per_K": {"300 K": -176, "600 K": -182, "900 K": -183}, "gap_of_these_bands_eV": 1.52}, "structure": {"cell": {"a": 12.805, "b": 3.916, "c": 9.927, "beta": 127.9}, "sites": [["Ca", "4i", 0.1068, 0, 0.361], ["Bi", "4i", 0.292, 0, 0.8559], ["O", "4i", 0.2901, 0, 0.6406], ["S", "2a", 0, 0, 0], ["S", "4i", 0.3955, 0, 0.2637]], "relaxed_in": "r²SCAN", "starting_structure": "a calculated one, made by putting other elements into a structure from the Materials Project or the Crystallography Open Database and relaxing it with the learned potential PET-OMat"}, "ground_state": {"method": "r²SCAN", "program": "dft", "energy_above_hull_meV_per_atom": 13, "magnetic_order": "none"}, "notes_on_the_results": {"notes": ["The bands have a gap of 1.52 eV, against a gap of 2.02 eV without spin–orbit coupling.", "Within 0.3 eV of their bottom, the conduction bands have minima at the zone-boundary point k = (1, 0, 0) (one valley) and at Γ (one valley). Here k is in the reciprocal axes of the conventional cell. Valleys with a barrier of under 15 meV between them count as one.", "The undoped values hang on the gap, and the coefficient above all on the assumption that electrons and holes have the same relaxation time. At 900 K the two sets disagree even in its sign, so the bands alone don't settle it. At 900 K they hold only for a perfect crystal, since a real one's defects can outnumber so few carriers. At 300 and 600 K the gap is too wide for the sums to give them.", "The values without an axis are for grains of all orientations side by side. In so low a symmetry the axes are the conductivity's principal ones, which are found anew at each doping and temperature. It can conduct under 5% as well along the second and along the third as it does at best, so the coefficient there is of little use."]}, "run_times": {"this_property": ["r²SCAN+SOC single point with band energies, 3 runs (9 atoms, 48 k-points): from 11 s (bands at 58 k-points) to 27 s (bands at 150 k-points) on 16 vCPUs (AMD EPYC), summing to 60 s.", "BoltzTraP2, band interpolation and Boltzmann transport (9 atoms, 5 bands, 429 irreducible k-points): 4 s on 4 vCPUs (AMD EPYC).", "BoltzTraP2, band interpolation and search for valleys (9 atoms, 5 bands, 429 irreducible k-points): 4 s on 4 vCPUs (AMD EPYC).", "Together these used 17 vCPU-minutes."]}}